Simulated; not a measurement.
{"material": "amorphous SiO₂/largely crystalline HfO₂ with an oxide layer of 75% Pa and 25% V", "family": "dipole layers between amorphous silica and largely crystalline hafnia", "design": {"dopant": "V", "codopant": "Pa", "share": 75}, "added_cations_1e14_per_cm2": {"Pa": 5.44, "V": 1.81}, "method": "Learned potentials made this structure. NEP89 quenched the two films, and PET-MAD relaxed them, and then, with every mass set to 25 u, melted the middle of the stack at 5000 K, held it at 3200 K for 4.5 ps, cooled it to 1400 K in 9 ps and then to 100 K, and relaxed it. r²SCAN at 500 eV (PAW, Γ point, dipole correction) then relaxed it for up to 12 steps, towards 0.12 eV/Å. Atoms tagged 0 stayed where the potentials put them, and those tagged 2 moved as one body. The undoped stacks' and crystalline oxides' values were calculated beforehand in the DFT code, with the same PAW files. A threshold shift is the vacuum step of a blank, which is the same stack with a layer of HfO₂, less this stack's.", "check_against_measurements": "This method missed its check: for six elements, differences between mean shifts were 0.32 V off, where 0.25 was allowed and predicting no change gives 0.44. That supports a large change's direction, and not its size. The other quantities are unchecked. No measured shift was compared for Pa. No measured shift was compared for V.", "limits": "There is no silicon channel, gate metal or fixed charge, and the layer was put at the interface by hand. The potentials have no explicit long-range electrostatics. PET-MAD's energies favour large dipoles more than r²SCAN's do, so it probably exaggerates differences between layers. The slab's free faces can set its gap. The melt's height is fixed by an assumed volume for each oxide, which the added thickness mostly repeats.", "note": "This is one small glass. Its step scatters from glass to glass by 0.6 to 1.2 V, depending on the layer, so only the mean of many is a prediction. A state's shares are as the DFT code divides it among the atoms, and another division would give other shares.", "zero_of_the_shifts": "The blank only adds HfO₂ to HfO₂, which should shift nothing, yet its vacuum step lies 0.26 ± 0.05 V from that of the stack with no layer, for an unknown cause. So the zero of these shifts is unsure by about that much, and those from the blank were mostly more negative than the measured ones.", "threshold_shift_of_all_cells_V": {"mean": -0.267, "standard_error": 0.06, "cells": 127, "mean_from_the_stack_with_no_layer": -0.001}, "r2SCAN": {"vacuum_step_hafnia_less_silica_eV": -1.371, "slab_gap_eV": 2.339, "highest_filled_state_shares": {"Si": 0.0, "O": 0.95, "Hf": 0.04, "V": 0.0, "Pa": 0.0}, "lowest_empty_state_shares": {"Si": 0.0, "O": 0.27, "Hf": 0.03, "V": 0.66, "Pa": 0.05}, "threshold_shift_V": 0.131, "largest_force_left_eV_per_angstrom": 0.078, "dopants": {"Pa": {"effective_coordination_number": 5.3, "oxygen_bond_angstrom": 2.176, "share_of_its_oxygens_on_Si": 0.35, "share_of_its_oxygens_on_Hf": 0.42}, "V": {"effective_coordination_number": 4.46, "oxygen_bond_angstrom": 1.762, "share_of_its_oxygens_on_Si": 0.1, "share_of_its_oxygens_on_Hf": 0.7}}, "Si_O_Si_bridges": 42, "oxygens_on_one_Si": 12, "O_O_bonds": 0}, "structure_from_the_learned_potentials": {"cell_angstrom": [10.5, 10.5, 30.0], "elements": "Si Si O O O O Si Si O Si Si Si O O Si O O O O O Si Si Si O Si Si O O Si Si O Si O O O O O Si Si O O O O O O O O O O O Si O Si O O O Si O O O Si O O O O O O O O Si Si O O O O O Hf Hf Hf O O O Hf O O O O O Hf O Hf O Hf O O O O Hf O O Hf O Hf Hf Hf O O Hf Hf O Hf O O O O O Hf O O O O O Hf Hf Hf O Hf O Hf O O O O O O Hf O O O O O Hf O Hf V V O O Pa O O Pa O Pa O O O O O O O O O Pa O O O O Pa O Pa O", "tags": "1110111010001000001010101001111100010000111001100100101001011110011001011121111112121222212121211222122211121122221211122121211222111122222211211111111111111111111111111111", "positions_angstrom": [[0.711, 1.988, 10.825], [8.089, 1.064, 9.406], [1.785, 5.685, 9.669], [2.651, 1.291, 7.362], [0.677, 1.72, 12.437], [9.195, 10.151, 13.343], [3.897, 8.51, 12.028], [8.625, 1.405, 6.252], [6.806, 6.406, 12.285], [2.862, 2.906, 7.292], [1.826, 6.92, 8.645], [10.411, 3.842, 6.203], [2.886, 7.264, 12.17], [6.499, 3.457, 7.526], [7.624, 4.631, 7.57], [4.256, 3.054, 6.371], [7.015, 5.874, 6.746], [8.949, 10.359, 5.83], [5.134, 8.046, 11.082], [7.37, 8.236, 5.704], [8.035, 0.033, 12.247], [3.783, 0.12, 7.399], [2.605, 4.334, 10.055], [3.461, 9.398, 6.368], [6.676, 7.816, 11.513], [7.291, 8.768, 8.91], [8.755, 1.414, 7.896], [8.177, 5.26, 14.165], [5.881, 2.263, 13.273], [8.46, 3.723, 10.18], [6.972, 1.219, 12.609], [3.022, 5.684, 12.441], [2.096, 7.242, 5.499], [6.136, 8.044, 8.02], [7.091, 1.838, 5.766], [9.483, 3.427, 18.584], [9.135, 4.276, 7.115], [0.604, 6.722, 5.986], [6.324, 7.329, 6.557], [3.176, 3.6, 8.751], [1.797, 3.171, 10.769], [8.78, 0.433, 10.804], [7.433, 2.47, 9.921], [7.843, 4.937, 9.133], [9.776, 2.42, 5.621], [7.571, 7.821, 10.167], [1.646, 8.421, 9.376], [1.421, 3.504, 6.786], [3.222, 7.095, 7.822], [9.901, 2.82, 10.123], [3.409, 7.758, 6.344], [8.639, 8.682, 7.951], [7.391, 4.966, 12.76], [4.869, 7.239, 5.835], [3.036, 9.695, 11.334], [10.0, 7.893, 5.721], [8.78, 8.806, 6.303], [1.33, 0.639, 10.006], [7.026, 10.352, 9.158], [8.496, 4.425, 11.652], [8.738, 3.757, 17.146], [1.516, 5.174, 12.858], [5.64, 10.15, 16.449], [5.224, 0.85, 7.175], [3.758, 9.966, 8.86], [9.653, 3.585, 15.838], [3.643, 4.875, 11.165], [0.204, 5.249, 5.366], [0.657, 6.54, 7.604], [2.387, 9.834, 9.852], [5.748, 2.313, 6.654], [4.28, 1.972, 13.089], [2.926, 6.068, 17.691], [6.255, 2.439, 21.004], [7.88, 2.54, 24.629], [0.717, 9.587, 20.908], [7.385, 6.247, 19.237], [5.036, 4.224, 20.558], [4.399, 7.745, 20.598], [1.618, 4.176, 19.118], [0.329, 8.813, 18.522], [2.63, 6.044, 24.622], [10.364, 7.653, 20.217], [10.321, 2.543, 24.572], [7.566, 2.583, 17.3], [7.882, 6.038, 24.624], [2.623, 9.544, 24.626], [10.275, 7.795, 22.615], [9.026, 7.792, 24.201], [5.623, 7.869, 19.1], [6.439, 9.54, 23.101], [3.592, 1.215, 15.801], [9.027, 0.789, 24.204], [9.035, 5.749, 20.187], [7.552, 4.286, 22.812], [8.126, 5.266, 17.303], [6.116, 0.908, 18.903], [3.773, 0.791, 24.202], [5.026, 0.79, 22.617], [7.555, 0.787, 22.816], [2.127, 9.761, 19.126], [5.026, 7.789, 22.615], [3.774, 7.793, 24.199], [3.776, 4.292, 24.203], [10.231, 0.944, 20.535], [6.194, 9.654, 20.918], [0.97, 5.954, 20.982], [1.19, 6.045, 23.096], [7.108, 9.369, 19.146], [8.41, 8.158, 20.02], [6.44, 6.039, 23.1], [7.554, 7.791, 22.814], [5.026, 4.29, 22.619], [10.277, 0.791, 22.616], [6.134, 2.167, 14.874], [10.322, 6.044, 24.569], [1.029, 7.722, 16.891], [5.212, 7.351, 15.894], [3.816, 2.7, 20.34], [2.304, 7.795, 22.807], [2.305, 0.794, 22.81], [0.966, 2.509, 21.034], [6.439, 2.537, 23.102], [7.632, 2.373, 19.441], [1.187, 9.544, 23.096], [0.228, 6.085, 15.922], [4.708, 0.926, 20.433], [10.318, 9.544, 24.571], [1.19, 2.543, 23.098], [2.628, 2.544, 24.627], [0.554, 6.462, 18.575], [8.98, 2.636, 20.881], [6.552, 4.28, 19.212], [6.144, 6.129, 20.978], [5.064, 9.54, 24.569], [9.027, 4.288, 24.199], [5.07, 2.54, 24.575], [5.072, 6.044, 24.575], [7.875, 9.54, 24.634], [2.304, 4.293, 22.812], [3.675, 5.731, 20.3], [10.368, 4.176, 20.432], [10.276, 4.289, 22.613], [7.106, 6.583, 15.981], [9.437, 8.598, 14.258], [2.162, 5.849, 19.178], [4.556, 8.929, 13.446], [7.945, 8.015, 14.831], [3.842, 5.401, 15.698], [7.191, 9.144, 12.259], [1.096, 1.515, 15.964], [2.096, 2.309, 17.49], [2.575, 7.275, 15.382], [3.912, 9.105, 15.448], [3.493, 0.813, 18.524], [7.531, 7.647, 17.651], [2.32, 10.136, 14.193], [10.099, 7.297, 13.466], [2.465, 7.736, 19.738], [6.286, 3.787, 12.824], [4.073, 5.422, 13.632], [2.125, 3.836, 15.178], [5.815, 4.931, 15.93], [0.01, 4.942, 14.348], [10.408, 8.832, 15.657], [3.597, 9.719, 20.608], [0.932, 0.961, 18.882], [8.546, 0.457, 19.469], [5.466, 1.703, 16.764], [2.596, 9.083, 17.239], [2.276, 1.623, 14.016], [3.952, 3.349, 17.296]]}, "structure_after_r2SCAN": {"cell_angstrom": [10.5, 10.5, 30.0], "elements": "Si Si O O O O Si Si O Si Si Si O O Si O O O O O Si Si Si O Si Si O O Si Si O Si O O O O O Si Si O O O O O O O O O O O Si O Si O O O Si O O O Si O O O O O O O O Si Si O O O O O Hf Hf Hf O O O Hf O O O O O Hf O Hf O Hf O O O O Hf O O Hf O Hf Hf Hf O O Hf Hf O Hf O O O O O Hf O O O O O Hf Hf Hf O Hf O Hf O O O O O O Hf O O O O O Hf O Hf V V O O Pa O O Pa O Pa O O O O O O O O O Pa O O O O Pa O Pa O", "tags": "1110111010001000001010101001111100010000111001100100101001011110011001011121111112121222212121211222122211121122221211122121211222111122222211211111111111111111111111111111", "positions_angstrom": [[0.739, 1.994, 10.83], [8.094, 1.059, 9.393], [1.787, 5.682, 9.668], [2.651, 1.291, 7.362], [0.73, 1.736, 12.449], [9.229, 10.144, 13.29], [3.893, 8.517, 11.971], [8.625, 1.405, 6.252], [6.767, 6.421, 12.257], [2.862, 2.906, 7.292], [1.826, 6.92, 8.645], [10.411, 3.842, 6.203], [2.879, 7.269, 12.076], [6.499, 3.457, 7.526], [7.624, 4.631, 7.57], [4.256, 3.054, 6.371], [7.015, 5.874, 6.746], [8.949, 10.359, 5.83], [5.135, 8.073, 11.022], [7.37, 8.236, 5.704], [8.06, 0.02, 12.193], [3.783, 0.12, 7.399], [2.618, 4.339, 10.047], [3.461, 9.398, 6.368], [6.666, 7.83, 11.479], [7.291, 8.768, 8.91], [8.755, 1.414, 7.896], [8.193, 5.333, 14.109], [5.951, 2.262, 13.228], [8.482, 3.73, 10.169], [7.014, 1.223, 12.527], [3.059, 5.704, 12.392], [2.096, 7.242, 5.499], [6.136, 8.044, 8.02], [7.091, 1.838, 5.766], [9.548, 3.496, 18.49], [9.135, 4.276, 7.115], [0.604, 6.722, 5.986], [6.324, 7.329, 6.557], [3.176, 3.6, 8.751], [1.834, 3.171, 10.78], [8.818, 0.413, 10.766], [7.461, 2.471, 9.923], [7.843, 4.937, 9.133], [9.776, 2.42, 5.621], [7.592, 7.819, 10.16], [1.639, 8.426, 9.363], [1.421, 3.504, 6.786], [3.222, 7.095, 7.822], [9.929, 2.842, 10.146], [3.409, 7.758, 6.344], [8.639, 8.682, 7.951], [7.397, 5.0, 12.718], [4.869, 7.239, 5.835], [3.031, 9.712, 11.314], [10.0, 7.893, 5.721], [8.78, 8.806, 6.303], [1.329, 0.649, 9.992], [7.026, 10.352, 9.158], [8.518, 4.466, 11.631], [8.798, 3.821, 17.057], [1.561, 5.16, 12.803], [5.684, 10.171, 16.416], [5.224, 0.85, 7.175], [3.758, 9.966, 8.86], [9.698, 3.702, 15.727], [3.684, 4.882, 11.131], [0.204, 5.249, 5.366], [0.657, 6.54, 7.604], [2.378, 9.84, 9.833], [5.748, 2.313, 6.654], [4.347, 1.994, 13.087], [2.933, 6.121, 17.601], [6.333, 2.456, 20.914], [7.945, 2.564, 24.542], [0.795, 9.613, 20.835], [7.449, 6.285, 19.169], [5.102, 4.226, 20.47], [4.467, 7.733, 20.527], [1.678, 4.19, 19.004], [0.406, 8.841, 18.477], [2.695, 6.068, 24.536], [10.404, 7.675, 20.162], [10.387, 2.566, 24.485], [7.648, 2.636, 17.211], [7.947, 6.062, 24.537], [2.689, 9.567, 24.54], [10.341, 7.819, 22.528], [9.092, 7.815, 24.115], [5.686, 7.898, 19.042], [6.505, 9.563, 23.015], [3.697, 1.292, 15.754], [9.093, 0.812, 24.117], [9.097, 5.79, 20.134], [7.618, 4.31, 22.725], [8.159, 5.318, 17.228], [6.202, 0.949, 18.792], [3.839, 0.814, 24.115], [5.091, 0.813, 22.53], [7.62, 0.811, 22.729], [2.208, 9.763, 19.082], [5.092, 7.812, 22.528], [3.839, 7.816, 24.112], [3.841, 4.315, 24.117], [10.302, 0.965, 20.457], [6.298, 9.719, 20.813], [1.054, 5.97, 20.887], [1.256, 6.068, 23.009], [7.18, 9.406, 19.027], [8.472, 8.189, 19.913], [6.505, 6.062, 23.014], [7.619, 7.815, 22.727], [5.091, 4.314, 22.532], [10.342, 0.814, 22.529], [6.292, 2.126, 14.811], [10.388, 6.067, 24.482], [1.099, 7.756, 16.848], [5.232, 7.366, 15.822], [3.892, 2.695, 20.238], [2.369, 7.819, 22.721], [2.37, 0.818, 22.724], [1.027, 2.539, 20.944], [6.504, 2.56, 23.015], [7.717, 2.405, 19.353], [1.253, 9.568, 23.01], [0.267, 6.145, 15.889], [4.811, 0.924, 20.364], [10.383, 9.568, 24.484], [1.256, 2.567, 23.012], [2.694, 2.567, 24.541], [0.594, 6.483, 18.516], [9.053, 2.666, 20.783], [6.625, 4.306, 19.143], [6.191, 6.153, 20.89], [5.13, 9.563, 24.482], [9.092, 4.312, 24.112], [5.136, 2.563, 24.489], [5.138, 6.067, 24.488], [7.94, 9.564, 24.548], [2.37, 4.317, 22.725], [3.732, 5.718, 20.189], [10.436, 4.207, 20.344], [10.342, 4.313, 22.527], [7.133, 6.621, 15.901], [9.502, 8.632, 14.228], [2.207, 5.888, 19.108], [4.551, 8.901, 13.398], [8.003, 8.074, 14.776], [3.903, 5.415, 15.662], [7.189, 9.151, 12.238], [1.217, 1.671, 15.968], [2.245, 2.346, 17.574], [2.645, 7.351, 15.328], [3.952, 9.139, 15.401], [3.579, 0.824, 18.456], [7.558, 7.693, 17.562], [2.397, 10.224, 14.197], [10.162, 7.282, 13.462], [2.547, 7.746, 19.652], [6.326, 3.794, 12.795], [4.104, 5.509, 13.597], [2.257, 3.943, 15.124], [5.874, 4.954, 15.806], [0.025, 5.093, 14.264], [10.456, 8.893, 15.62], [3.688, 9.72, 20.546], [1.042, 0.99, 18.827], [8.631, 0.492, 19.372], [5.578, 1.728, 16.692], [2.65, 9.125, 17.184], [2.327, 1.716, 14.041], [4.096, 3.386, 17.27]]}, "run_times": ["melt and quench of 2 cells with the learned potential PET-MAD, 64 runs (172 atoms): 1,989 to 6,439 s each on 4 vCPUs (AMD EPYC, Intel Xeon).", "r²SCAN relaxation, 128 runs (172 atoms): 423 to 2,079 s each on 16 vCPUs (AMD EPYC, Intel Xeon).", "HSE06 single point, 4 runs (172 atoms): 623 to 1,666 s each on 16 vCPUs (AMD EPYC, Intel Xeon)."]}